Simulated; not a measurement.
{"formula": "BaPdAgAu", "space_group": "R3m", "property": "relaxed structure and formation energy", "method": {"name": "r²SCAN", "program": "dft", "known_error": "On alloys and other crystals with few anions or none in our tests, it missed measured formation enthalpies by 0.05 eV per atom and volumes by 1.5% on average. Its competing phases and elements may have used any of our builds. Put on one zero, their energies agreed within 0.13 meV per atom in nine of ten, but about one magnetic run in fifty ended in another state."}, "notes": ["A learned potential took the relaxation's first steps, and DFT finished it. No distortion of lower symmetry was looked for, except any that an order of spins or orbitals brings, so the crystal may be unstable against one.", "The values with spin–orbit coupling rest on a further run, with no atom moved. All the others leave it out.", "The hull is built from a list of measured and predicted phases of these elements, in the same method. Most of those were relaxed by a learned potential and then loosely by DFT, which in a few left the potential's cell as it was.", "In our tests the cohesive energies of 22 transition metals missed by 0.4 eV per atom on average, and a compound carries its elements' errors in proportion.", "The states at the Fermi level are averaged over about 0.1 eV.", "The formation energy is relative to bcc Ba, fcc Pd (ferromagnetic in r²SCAN, unlike the real metal; the moments lower that metal by about 10 meV per Pd atom), fcc Ag and fcc Au.", "Our list of phases has no other structure of this formula, so none was compared."], "values": {"formation_energy_eV_per_atom": -0.471, "energy_above_hull_meV_per_atom": 90, "cohesive_energy_eV_per_atom": 3.58, "band_gap_eV": 0.0, "states_at_fermi_level_per_eV_per_atom": 0.4, "unenhanced_sommerfeld_coefficient_mJ_per_K2_per_mol_of_atoms": 0.95, "density_g_per_cm3": 8.83, "volume_Å3_per_atom": 25.78, "magnetic_order": "none", "formation_energy_with_spin_orbit_eV_per_atom": -0.47, "band_gap_with_spin_orbit_eV": 0.0, "states_at_fermi_level_with_spin_orbit_per_eV_per_atom": 0.4, "dimensions_of_bonding": 3, "is_polar": true, "nearest_neighbours_Å": {"Pd–Ag": 2.74, "Ag–Au": 2.77, "Ba–Pd": 3.08}, "neighbours": {"Ba": "4 Pd (1 at 3.08 and 3 at 3.55 Å), 4 Au (1 at 3.18 and 3 at 3.49 Å) and 6 Ag (3 at 3.80 and 3 at 3.84 Å)", "Pd": "3 Ag at 2.74 Å, 3 Au at 2.86 Å and 4 Ba (1 at 3.08 and 3 at 3.55 Å)", "Ag": "3 Pd at 2.74 Å, 3 Au at 2.77 Å and 6 Ba (3 at 3.80 and 3 at 3.84 Å) [distorted icosahedron]", "Au": "3 Ag at 2.77 Å, 3 Pd at 2.86 Å and 4 Ba (1 at 3.18 and 3 at 3.49 Å)"}, "lowest_mixture_of_other_formulas": [{"formula": "BaAu2", "space_group": "P6/mmm", "share_of_atoms": 0.375, "formation_energy_eV_per_atom": -0.816, "structure_is_from": "the Materials Project"}, {"formula": "Ba3Pd5Ag10", "space_group": "Amm2", "share_of_atoms": 0.375, "formation_energy_eV_per_atom": -0.33, "structure_is_from": "our own calculations"}, {"formula": "Ba3Pd7Ag2", "space_group": "R-3m", "share_of_atoms": 0.25, "formation_energy_eV_per_atom": -0.526, "structure_is_from": "Alexandria"}], "energy_above_that_mixture_meV_per_atom": 90}, "structure": {"cell": {"a": 4.709, "c": 16.111}, "sites": [["Ba", "3a", 0, 0, 0], ["Pd", "3a", 0, 0, 0.1912], ["Ag", "3a", 0, 0, 0.502], ["Au", "3a", 0, 0, 0.8025]], "relaxed_in": "r²SCAN", "before_relaxation": {"source": "a calculated one from the Alexandria database", "space_group": "R3m", "cell": {"a": 4.76, "c": 16.247}, "sites": [["Ba", "3a", 0, 0, 0], ["Pd", "3a", 0, 0, 0.1933], ["Ag", "3a", 0, 0, 0.5019], ["Au", "3a", 0, 0, 0.8018]]}}, "notes_on_the_results": {"notes": ["No lower state came from starting with parallel or opposed spins."]}, "run_times": {"relaxation_and_ground_state": ["The learned potential PET-MAD, first guess at the structure, which DFT may not use (4 atoms): 12 s on 4 vCPUs (AMD EPYC).", "r²SCAN single point, 8 runs: from 6 s (4 atoms, 320 k-points, light settings) to 39 s (8 atoms, 160 k-points, spin-polarised, light settings) on 4 vCPUs (AMD EPYC), summing to 98 s.", "r²SCAN single point (8 atoms, 200 k-points, spin-polarised, light settings): 19 s on 16 vCPUs (AMD EPYC).", "r²SCAN relaxation (4 atoms, 432 k-points, 5 steps): 13 s on 4 vCPUs (AMD EPYC).", "r²SCAN relaxation (4 atoms, 1,960 k-points, 6 steps): 15 s on 16 vCPUs (AMD EPYC).", "r²SCAN single point with band energies (4 atoms, 500 k-points, bands at 208 k-points): 17 s on 4 vCPUs (Intel Xeon).", "r²SCAN single point with density of states (4 atoms, 1,600 k-points): 19 s on 4 vCPUs (AMD EPYC).", "r²SCAN+SOC single point with density of states (4 atoms, 1,600 k-points): 27 s on 16 vCPUs (AMD EPYC).", "Together these used 27 vCPU-minutes."]}}